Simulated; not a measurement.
{"formula": "NiIr4Ga5", "space_group": "P4/mmm", "property": "Mössbauer parameters", "of": {"nucleus": "193Ir"}, "method": {"name": "r²SCAN", "program": "dft", "known_error": "These runs use's own PAW data, which differ from the ground state's."}, "notes": ["Spin–orbit coupling is left out, which can move the gradients at and beside Ir. In our tests it moved some heavy elements' by next to nothing, and Bi's in Bi₂Se₃ by over half."], "structure": {"cell": {"a": 2.987, "c": 15.108}, "sites": [["Ni", "1a", 0, 0, 0], ["Ir", "2g", 0, 0, 0.1945], ["Ir", "2g", 0, 0, 0.3986], ["Ga", "1d", 0.5, 0.5, 0.5], ["Ga", "2h", 0.5, 0.5, 0.0896], ["Ga", "2h", 0.5, 0.5, 0.2953]], "relaxed_in": "r²SCAN", "starting_structure": "a calculated one from the Alexandria database"}, "values": {"sites": {"Ir1": {"isomer_shift_mm_per_s": -1.11, "quadrupole_splitting_mm_per_s": 0.33, "Vzz_1e21_V_per_m2": 2.15, "asymmetry": 0, "Vzz_axis": "along c"}, "Ir2": {"isomer_shift_mm_per_s": -1.22, "quadrupole_splitting_mm_per_s": 0.76, "Vzz_1e21_V_per_m2": 4.92, "asymmetry": 0, "Vzz_axis": "along c"}}, "mean_isomer_shift_mm_per_s": -1.16}, "ground_state": {"method": "r²SCAN", "program": "dft", "energy_above_hull_meV_per_atom": 26, "magnetic_order": "none"}, "notes_on_the_results": {"notes": ["The parameters are for atoms at rest. Velocities are for the γ ray of 73 keV. The splitting has the sign of eQVzz, for the ground level's tabulated quadrupole moment Q of +751 mb (Stone, IAEA, INDC(NDS)-0833, 2021). A site's number counts its element's sites in the structure's order.", "By Löwdin's projections in the DFT code, Ir1's d orbitals hold 8.14 electrons, and dxy + dx²−y² − (dxz + dyz)/2 − dz² is −0.04, with z along the axis of Vzz; Ir2's d orbitals hold 8.14 electrons, and dxy + dx²−y² − (dxz + dyz)/2 − dz² is 0.00, with z along the axis of Vzz. These counts move charge from anions to cations, so they compare only between sites with like neighbours, and to about 0.03 electron. A positive imbalance makes Vzz more positive, but uneven p orbitals, which aren't counted, often outweigh it.", "The isomer shift is against Ir metal, from the density at the nucleus by a straight line that is fitted to the measured shifts of 7 sites. So few sites make the known error itself unsure, and five of them are complex ions, which we calculated in salts of our own choice."]}, "run_times": {"this_property": ["r²SCAN single point with electric field gradients (10 atoms, 2,888 k-points): 90 s on 4 vCPUs (Intel Xeon).", "r²SCAN single point with electric field gradients on a coarser k-mesh as a check (10 atoms, 1,350 k-points): 56 s on 4 vCPUs (Intel Xeon).", "r²SCAN single point (10 atoms, 676 k-points): 26 s on 4 vCPUs (AMD EPYC).", "Together these used 11 vCPU-minutes."]}}